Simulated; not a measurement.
{"formula": "C24H16Mo3N4O9", "space_group": "C2", "property": "electric field gradients and quadrupole couplings", "method": {"name": "r²SCAN+rVV10", "program": "dft", "known_error": "In our tests on 74 crystals, 83 quadrupole couplings of various elements lay typically 10% from the measured ones, and within 25% four times in five, though small ones can be far off."}, "notes": ["The gradients are for atoms at rest. Vzz is the tensor's principal value of largest size. A coupling is the size of eQVzz/h, for the isotope's tabulated quadrupole moment Q (Stone, IAEA, INDC(NDS)-0833, 2021). A site's number counts its element's sites in the structure's order.", "Our tests had no ²H, and no ¹⁴N in a molecule. Where water or a CH₃, NH₃ or NH₄ group turns, a measured coupling is an average, and can be far smaller.", "The remaining notes are on the crystal's structure and ground state.", "The gap in r²SCAN+rVV10 is typically 20 to 30% too narrow, by our tests."], "caution": "Some of these results are doubtful; see the notes after them.", "values": {"sites": {"N1": {"Vzz_1e21_V_per_m2": -6.43, "asymmetry": 0.03, "Vzz_axis": "at 57° to its shortest bond (to C)", "isotope": "14N", "quadrupole_coupling_size_MHz": 3.18, "highest_NQR_line_MHz": 2.41}, "N2": {"Vzz_1e21_V_per_m2": -6.5, "asymmetry": 0.05, "Vzz_axis": "at 57° to its shortest bond (to C)", "isotope": "14N", "quadrupole_coupling_size_MHz": 3.21, "highest_NQR_line_MHz": 2.45}, "H1": {"Vzz_1e21_V_per_m2": 2.76, "asymmetry": 0.04, "isotope": "2H", "quadrupole_coupling_size_MHz": 0.191, "highest_NQR_line_MHz": 0.145}, "H2": {"Vzz_1e21_V_per_m2": 2.85, "asymmetry": 0.06, "isotope": "2H", "quadrupole_coupling_size_MHz": 0.197, "highest_NQR_line_MHz": 0.151}, "H3": {"Vzz_1e21_V_per_m2": 2.88, "asymmetry": 0.04, "isotope": "2H", "quadrupole_coupling_size_MHz": 0.199, "highest_NQR_line_MHz": 0.152}, "H4": {"Vzz_1e21_V_per_m2": 2.75, "asymmetry": 0.06, "isotope": "2H", "quadrupole_coupling_size_MHz": 0.19, "highest_NQR_line_MHz": 0.146}, "H5": {"Vzz_1e21_V_per_m2": 2.81, "asymmetry": 0.06, "isotope": "2H", "quadrupole_coupling_size_MHz": 0.194, "highest_NQR_line_MHz": 0.149}, "H6": {"Vzz_1e21_V_per_m2": 2.76, "asymmetry": 0.06, "isotope": "2H", "quadrupole_coupling_size_MHz": 0.191, "highest_NQR_line_MHz": 0.146}, "H7": {"Vzz_1e21_V_per_m2": 2.95, "asymmetry": 0.07, "isotope": "2H", "quadrupole_coupling_size_MHz": 0.204, "highest_NQR_line_MHz": 0.156}, "H8": {"Vzz_1e21_V_per_m2": 2.77, "asymmetry": 0.05, "isotope": "2H", "quadrupole_coupling_size_MHz": 0.191, "highest_NQR_line_MHz": 0.146}, "Mo1": {"Vzz_1e21_V_per_m2": 1.53, "asymmetry": 0.88, "isotope": "95Mo", "quadrupole_coupling_size_MHz": 0.814, "highest_NQR_line_MHz": 0.22}, "Mo2": {"Vzz_1e21_V_per_m2": 7.31, "asymmetry": 0.96, "isotope": "95Mo", "quadrupole_coupling_size_MHz": 3.89, "highest_NQR_line_MHz": 1.04}, "C1": {"Vzz_1e21_V_per_m2": 3.95, "asymmetry": 0.16}, "C2": {"Vzz_1e21_V_per_m2": 2.96, "asymmetry": 0.15}, "C3": {"Vzz_1e21_V_per_m2": -2.18, "asymmetry": 0.86}, "C4": {"Vzz_1e21_V_per_m2": 3.26, "asymmetry": 0.76}, "C5": {"Vzz_1e21_V_per_m2": 3.29, "asymmetry": 0.22}, "C6": {"Vzz_1e21_V_per_m2": 3.17, "asymmetry": 0.41}, "C7": {"Vzz_1e21_V_per_m2": -2.16, "asymmetry": 0.9}, "C8": {"Vzz_1e21_V_per_m2": 3.86, "asymmetry": 0.17}, "C9": {"Vzz_1e21_V_per_m2": 3.07, "asymmetry": 0.15}, "C10": {"Vzz_1e21_V_per_m2": 2.99, "asymmetry": 0.4}, "C11": {"Vzz_1e21_V_per_m2": 3.43, "asymmetry": 0.76}, "C12": {"Vzz_1e21_V_per_m2": 2.9, "asymmetry": 0.14}, "O1": {"Vzz_1e21_V_per_m2": 5.98, "asymmetry": 0.36, "isotope": "17O", "quadrupole_coupling_size_MHz": 3.7, "highest_NQR_line_MHz": 1.08}, "O2": {"Vzz_1e21_V_per_m2": 5.69, "asymmetry": 0.44, "isotope": "17O", "quadrupole_coupling_size_MHz": 3.52, "highest_NQR_line_MHz": 1.02}, "O3": {"Vzz_1e21_V_per_m2": 4.19, "asymmetry": 0.23, "isotope": "17O", "quadrupole_coupling_size_MHz": 2.59, "highest_NQR_line_MHz": 0.77}, "O4": {"Vzz_1e21_V_per_m2": -2.69, "asymmetry": 0.71, "isotope": "17O", "quadrupole_coupling_size_MHz": 1.66, "highest_NQR_line_MHz": 0.462}, "O5": {"Vzz_1e21_V_per_m2": 4.15, "asymmetry": 0.27, "isotope": "17O", "quadrupole_coupling_size_MHz": 2.57, "highest_NQR_line_MHz": 0.76}}}, "structure": {"cell": {"a": 14.959, "b": 9.612, "c": 10.152, "beta": 118.85}, "sites": [["N", "4c", 0.0271, 0, 0.3574], ["N", "4c", 0.155, 0.8698, 0.763], ["H", "4c", 0.0472, 0.4016, 0.3564], ["H", "4c", 0.0916, 0.5751, 0.0828], ["H", "4c", 0.0947, 0.3122, 0.0907], ["H", "4c", 0.1429, 0.416, 0.7672], ["H", "4c", 0.1834, -0.0059, 0.4609], ["H", "4c", 0.2045, 0.25, 0.4699], ["H", "4c", 0.1911, 0.7968, 0.1355], ["H", "4c", 0.2409, 0.6907, 0.8135], ["Mo", "2a", 0, 0.9505, 0], ["Mo", "4c", 0.0027, 0.7585, 0.3167], ["C", "4c", 0.0423, 0.289, 0.3577], ["C", "4c", 0.0546, 0.2262, 0.7045], ["C", "4c", 0.0582, 0.0795, 0.7022], ["C", "4c", 0.1174, 0.0621, 0.4161], ["C", "4c", 0.1283, 0.2068, 0.4189], ["C", "4c", 0.1475, 0.3036, 0.7658], ["C", "4c", 0.1546, 0.0104, 0.7634], ["C", "4c", 0.1623, 0.5167, 0.1262], ["C", "4c", 0.1634, 0.3737, 0.1298], ["C", "4c", 0.2388, 0.2375, 0.8199], ["C", "4c", 0.2433, 0.8033, 0.8147], ["C", "4c", 0.2451, 0.0897, 0.8201], ["O", "2b", 0, 0.7592, 0.5], ["O", "4c", 0.0303, 0.836, 0.8842], ["O", "4c", 0.0556, 0.6031, 0.7575], ["O", "4c", 0.1032, 0.0541, 0.1076], ["O", "4c", 0.1304, 0.7377, 0.3786]], "relaxed_in": "r²SCAN+rVV10", "starting_structure": "a measured one from the Crystallography Open Database"}, "ground_state": {"method": "r²SCAN+rVV10", "program": "dft", "energy_above_hull_meV_per_atom": 193, "magnetic_order": "none"}, "notes_on_the_results": {"notes": ["By Löwdin's projections, N1's p orbital along the axis of Vzz holds 1.53 electrons, and the two across it 1.20 each on average; N2's p orbital along the axis of Vzz holds 1.53 electrons, and the two across it 1.20 each on average. These counts move charge from anions to cations, so they compare only between sites with like neighbours, and to about 0.03 electron. In our tests such counts followed large changes of a gradient, but not always those of about 10%.", "Where the asymmetry is near 1, Vzz's sign and axis say little."]}, "run_times": {"this_property": ["r²SCAN+rVV10 single point with electric field gradients (56 atoms, 60 k-points): 35 s on 16 vCPUs (AMD EPYC).", "r²SCAN+rVV10 single point (56 atoms, 60 k-points): 68 s on 16 vCPUs (AMD EPYC).", "Together these used 27 vCPU-minutes."]}}